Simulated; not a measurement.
{"formula": "BaZrV2O8", "space_group": "P-3m1", "property": "effective masses", "method": {"name": "r²SCAN without spin–orbit coupling or phonons, as the bare bands' conductivity masses, averaged over each edge's carriers at 300 K", "program": "The DFT code and BoltzTraP2 26.3.1", "known_error": "In our tests against HSE06 with spin–orbit coupling, r²SCAN's mean masses were 8% off for the electrons of 12 semiconductors and 13% off for the holes of nine, which were mostly too light."}, "notes": ["A carrier's mass is the harmonic mean over directions.", "The distance to the next band is the least at one k-point, among the states within 0.1 eV of the edge.", "Values are capped at 50 mₑ. A heavier mass is only rough, and the interpolation's noise can make it far too light.", "The remaining notes are on the crystal's structure and ground state.", "In our tests on thirteen oxides of pentavalent V, the gap in r²SCAN was from 13% narrower than the measured one to 30% wider, and more often wider."], "values": {"electron_mass_mₑ": 1.4, "electron_masses_by_direction_mₑ": {"in the ab plane": 1.0, "along c": 3.5}, "electron_density_of_states_mass_mₑ": 2.3, "effective_density_of_conduction_states_at_300_K_per_cm3": 8.5e+19, "conduction_bottom_at": "Γ", "distance_to_the_next_conduction_band_eV": 0.0, "hole_mass_mₑ": 2.2, "hole_masses_by_direction_mₑ": {"in the ab plane": 1.5, "along c": "over 50"}, "hole_density_of_states_mass_mₑ": 3.9, "effective_density_of_valence_states_at_300_K_per_cm3": 2e+20, "valence_top_at": "Γ", "distance_to_the_next_valence_band_eV": 0.12}, "structure": {"cell": {"a": 5.627, "c": 7.311}, "sites": [["Ba", "1a", 0, 0, 0], ["Zr", "1b", 0, 0, 0.5], ["V", "2d", "1/3", "2/3", 0.2462], ["O", "2d", "1/3", "2/3", 0.0217], ["O", "6i", 0.1648, 0.8352, 0.3196]], "relaxed_in": "r²SCAN", "starting_structure": "a calculated one, made by putting other elements into a structure from the Materials Project or the Crystallography Open Database and relaxing it with the learned potential PET-OMat"}, "ground_state": {"method": "r²SCAN", "program": "dft", "energy_above_hull_meV_per_atom": 0, "magnetic_order": "none"}, "notes_on_the_results": {"notes": ["Two bands meet at the conduction bottom.", "Holes, whose edge lies at Γ: 1.49 mₑ in the ab plane and over 160 along c, with a harmonic mean of 2.22. Their density-of-states mass, with all bands and valleys, is 3.94 mₑ. At the edge's own wavevector, the next band lies 0.26 eV lower. Among the states within 0.1 eV of the edge, that vertical distance falls to about 0.12 eV."]}, "run_times": {"this_property": ["r²SCAN single point with band energies (12 atoms, 4×4×4 k-mesh, bands at 38 k-points): 10 s on 4 vCPUs (AMD EPYC).", "r²SCAN single point with band energies, 4 runs (12 atoms, 4×4×4 k-mesh): from 9 s (bands at 204 k-points) to 12 s (bands at 320 k-points) on 16 vCPUs (AMD EPYC), summing to 43 s.", "BoltzTraP2, band interpolation and Boltzmann transport (12 atoms, 6 bands, 362 irreducible k-points): 7 s on 4 vCPUs (AMD EPYC).", "Together these used 13 vCPU-minutes."]}}